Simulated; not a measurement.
{"formula": "BaIrGa", "space_group": "P4/nmm", "property": "one free layer's structure and bands, and the energy to peel it off the crystal", "method": {"name": "r²SCAN+rVV10, with HSE06 for the gap that is marked so", "program": "dft", "known_error": "In our tests its exfoliation energies lay within the wide scatter of measurements for three crystals and 35% under the one measurement for a fourth, the gaps of 11 monolayers were on average a fifth narrower than tunnelling spectra give on a substrate (which itself narrows them), and the ionisation energies of three dichalcogenides were within 0.15 eV of the usual values on a substrate, so that with the narrow gaps their affinities came out 0.4 to 0.6 eV too large, while wide-gap BN's ionisation energy was 1.5 eV too small. Those tests were all without HSE06."}, "notes": ["Those differ slightly, which adds to the error of any difference between the runs, and can by itself fail a check.", "The layer's other figures leave out spin–orbit coupling.", "The layer was relaxed with about 14 Å of vacuum between its images, keeping its symmetry, and wasn't tested for distortions or unstable vibrations. Its cell is converged to about 0.3% by its stress, with any steps made between relaxations in fixed cells.", "The space group and the ground state are the bulk crystal's, as are the sizes of the errors in the later notes, though their warnings about the method hold for the layer too."], "caution": "Some of these results are doubtful; see the notes after them.", "values": {"exfoliation_energy_meV_per_Å2": 31.5, "exfoliation_energy_meV_per_atom": 103, "layer_band_gap_eV": 0.19, "layer_gap_is_direct": null, "layer_least_direct_gap_eV": 0.28, "layer_least_direct_gap_at": "Γ", "layer_band_gap_hse06_eV": 0.43, "layer_band_gap_with_spin_orbit_eV": 0.0, "layer_ionisation_energy_eV": 2.21, "layer_electron_affinity_eV": 2.02, "layer_magnetic_order": "none", "layer_thickness_between_outermost_nuclei_Å": 4.96, "layer_strain_when_freed_percent": -0.7, "layer_spacing_in_the_crystal_Å": 8.01, "shortest_contact_between_layers_Å": 4.37}, "structure": {"free_layer": {"layer_group_in_its_standard_setting": "p4/nmm", "cell": {"a": 4.391, "b": 4.391, "gamma": 90.0}, "columns": ["element", "x", "y", "height_Å"], "atoms": [["Ba", 0.5, 0.5, -2.482], ["Ba", 0.0, 0.0, 2.482], ["Ir", 0.0, 0.5, 0.0], ["Ir", 0.5, 0.0, 0.0], ["Ga", 0.0, 0.0, -1.197], ["Ga", 0.5, 0.5, 1.197]], "relaxed_in": "r²SCAN+rVV10"}, "bulk_crystal": {"origin_choice": 2, "cell": {"a": 4.424, "c": 8.009}, "sites": [["Ba", "2c", 0.25, 0.25, 0.3036], ["Ir", "2a", 0.75, 0.25, 0], ["Ga", "2c", 0.25, 0.25, 0.8497]], "relaxed_in": "r²SCAN+rVV10", "starting_structure": "a calculated one from the Alexandria database"}}, "ground_state": {"method": "r²SCAN+rVV10", "program": "dft", "energy_above_hull_meV_per_atom": 1, "magnetic_order": "none"}, "notes_on_the_results": {"notes": ["The layer's gap comes out indirect, with its valence top at Γ and its conduction bottom at a point 0.9 of the way from Γ to M, but by under 0.1 eV, too little for the method to settle.", "In HSE06, by the DFT code, at the same positions and without spin–orbit coupling, the layer's gap is 0.43 eV, indirect by 0.10 eV. The crystal's gap in HSE06 is 0.12 eV.", "In the DFT code's r²SCAN+rVV10, the layer's gap is none, or under 0.05 eV, with spin–orbit coupling and 0.19 eV without. The coupling may have inverted the bands, which wasn't tested.", "The shortest contact between the crystal's layers is Ba–Ga, which may be partly a chemical bond, unlike those in the van der Waals crystals of our tests.", "The remaining notes are on the crystal's structure and ground state.", "The ground state's bands, in r²SCAN+rVV10, touch or overlap only slightly, and that functional can close a real gap.", "Spin–orbit coupling takes the ground state's density of states at the Fermi level from 0.09 to 0.19 per eV per atom."]}, "run_times": {"this_property": ["r²SCAN+rVV10 single point, 2 runs (6 atoms, 1,521 k-points): 11 to 18 s each on 16 vCPUs (AMD EPYC).", "r²SCAN+rVV10 single point (6 atoms, 32 k-points, cell with vacuum): 8 s on 4 vCPUs (AMD EPYC).", "r²SCAN+rVV10 single point, 2 runs (6 atoms, cell with vacuum): 18 s (49 k-points) and 27 s (169 k-points) on 4 vCPUs (AMD EPYC).", "r²SCAN+rVV10 relaxation in a fixed cell, 3 runs (6 atoms, 169 k-points, cell with vacuum): from 24 s (4 steps) to 32 s (5 steps) on 16 vCPUs (AMD EPYC), summing to 84 s.", "r²SCAN+rVV10 single point with band energies, 3 runs (6 atoms, 49 k-points, cell with vacuum): from 16 s (bands at 3 k-points) to 27 s (bands at 45 k-points) on 4 vCPUs (AMD EPYC), summing to 61 s.", "HSE06 single point with band energies, 5 runs (6 atoms): from 22 s (36 k-points, bands at 3 k-points) to 34 s (108 k-points, bands at 6 k-points) on 16 vCPUs (AMD EPYC), summing to 2.3 min.", "r²SCAN+rVV10 single point with band energies, 3 runs (6 atoms, 49 k-points, cell with vacuum): from 9 s (bands at 3 k-points) to 18 s (bands at 45 k-points) on 4 vCPUs (AMD EPYC), summing to 39 s.", "r²SCAN+rVV10+SOC single point with band energies (6 atoms, 32 k-points, bands at 11 k-points, cell with vacuum): 9 s on 16 vCPUs (AMD EPYC).", "Together these used 80 vCPU-minutes."]}}